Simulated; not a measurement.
{"formula": "Ga3AlP4", "space_group": "P-43m", "property": "a dopant's or impurity's charge states, levels and formation energy", "of": {"defect": "interstitial As"}, "series": ["Guests between the atoms in Ga3AlP4 (P-43m)", "As between the atoms in different crystals"], "results": {"r²SCAN": {"method": {"name": "r²SCAN supercell at one k-point, searched from several starting structures in PBEsol, with more supplied afterwards, corrected for its size, and set against HSE06's band edges, with the energies of the states that are stable or nearly so from a larger supercell of 96 atoms", "program": "VASP 6.6.1 for the supercells and the alignment of the band edges, and our DFT code for the host's permittivities, gap in HSE06 and competing phases, with our own scripts for the search, the relaxations and the size correction", "known_error": "As it's run here, against 10 measured levels of interstitials (all in Si or Ge), this method was 0.08 eV off on average, or 7% of the gap (18% at worst), where guessing mid-gap is 27% off. Any that it didn't find in the gap (2) count as at its edge. That passed our mark. The tests of the method as it's run here weren't blind: the calculation, and our rules for which values count, were refined after results on those cases had been seen, though nothing was fitted to them. Formation energies were checked only for 8 interstitial 3d metals in Si, and were 0.43 eV (16%) from measured ones on average, and mostly too low.", "formation_energies": "They are VASP's, all raised by 0.01 eV, which is our DFT code's difference from it on single points at a charge of +1, each with its own elements. That is because VASP's PAW files here are lighter."}, "values": {"host_band_gap_in_HSE06_eV": 2.29, "stable_charges": [1, -1], "further_charges_may_be_stable": true, "transition_levels": [{"charges": "+1/-1", "above_valence_band_eV": 1.27, "below_conduction_band_eV": 1.02}], "formation_energy_with_fermi_level_at_valence_band_top_eV": {"+5": 3.79, "+4": 3.31, "+3": 3.08, "+2": 2.95, "+1": 2.83, "0": 4.12, "-1": 5.37}, "formation_energy_with_fermi_level_in_mid_gap_eV": 3.98, "growth_for_these_energies": {"favours_the_defect": "most", "chemical_potentials_from_elements_at_0_K_eV": {"As": 0.0}, "in_equilibrium_with": ["elemental As"]}, "capture_of_a_carrier": {"charge_before": -1, "captures": "hole", "zero_phonon_line_eV": 1.25, "relaxation_energy_eV": 0.18, "mean_phonon_energy_meV": 37, "huang_rhys_factor": 4.9, "classical_barrier_to_nonradiative_capture_eV": 1.59, "emission_peak_if_radiative_eV": 1.07, "emission_width_at_300_K_eV": 0.25}}, "bader_charges": {"method": "Bader's partition of r²SCAN's density in our DFT code, on VASP's structures and spins, in units of e. They are usually much smaller than formal charges.", "by_the_cell's_charge": {"+1": {"guest": -0.81, "nearest_neighbours": [{"element": "Ga", "count": 2, "mean_charge": 0.9, "in_the_perfect_crystal": 0.92}, {"element": "Al", "count": 1, "mean_charge": 2.21, "in_the_perfect_crystal": 2.21}, {"element": "P", "count": 1, "mean_charge": -0.43, "in_the_perfect_crystal": -1.24}]}, "−1": {"guest": -1.04, "nearest_neighbours": [{"element": "Ga", "count": 3, "mean_charge": 0.86, "in_the_perfect_crystal": 0.92}, {"element": "Al", "count": 1, "mean_charge": 2.25, "in_the_perfect_crystal": 2.21}]}}}, "second_code": {"method": "Our DFT code repeated the stable states in r²SCAN as single points on VASP's structures and spins, with its own PAW files and its own energies of the elements. It then searched each for a lower electronic state, with the spin free and the atoms held. The structures, the band edges, any change in a larger supercell and any hydrogen-like estimate are taken from the first calculation, so those aren't checked.", "levels_above_valence_band": {"(+1/−1)": {"VASP_eV": 1.27, "dft_eV": 1.27, "difference_as_percent_of_the_gap": 0.0}}, "formation_energy_from_the_elements_in_mid_gap": {"VASP_eV": 3.97, "dft_eV": 3.98, "difference_as_percent": 0.2}, "search_by_charge": {"+1": "It found no state more than 0.05 eV lower.", "−1": "It found no state more than 0.05 eV lower."}}, "g0w0": {"method": "Our DFT code ran G₀W₀ from r²SCAN, without spin–orbit coupling, on the host's own cell, with a k-mesh of 3×3×3, and on the defect's closed shells, with the supercell's 48 sites and one k-point. A closed shell's quasiparticle gives the level with the atoms held, and our own code corrects that for the cell's size, taking its charge as a point. VASP's energy of the relaxation that follows is added where an electron leaves, and subtracted where one arrives. A level that takes several electrons at once is the mean of its steps. These levels weren't converged in the cell's size or checked against measurements, and a d or f level can depend strongly on the functional from which G₀W₀ starts.", "host's_gap_eV": 2.5, "levels": {"(+1/−1)": {"r²SCAN's_level_as_percent_of_HSE06's_gap": 55, "G₀W₀'s_level_above_its_valence_band_eV": 1.39, "as_percent_of_its_gap": 55, "steps": [{"from_charge": 1, "to_charge": 0, "G₀W₀'s_level_with_the_atoms_held_eV": 2.05, "r²SCAN's_relaxation_energy_eV": 0.81, "doubt": "Relaxed from its copy nearest the initial structure, the final state lies 0.10 eV higher in this supercell, so the relaxation energy is unsure by at least that difference.", "change_in_a_larger_supercell_eV": 0.19}, {"from_charge": -1, "to_charge": 0, "G₀W₀'s_level_with_the_atoms_held_eV": 1.12, "r²SCAN's_relaxation_energy_eV": 0.18, "change_in_a_larger_supercell_eV": 0.04}]}}}}, "HSE06": {"method": {"name": "HSE06 supercell at one k-point, with the atoms relaxed from where r²SCAN left them after a search in PBEsol, and from the structures that were supplied afterwards, and corrected for its size, with r²SCAN's changes of energy in a larger supercell of 96 atoms", "program": "Our DFT code, after the semilocal runs in VASP 6.6.1, with our own scripts for the search, the relaxations and the size correction", "known_error": "As it's run here, against 9 measured levels of interstitials (all in Si or Ge), this method was 0.13 eV off on average, or 12% of the gap (28% at worst), where guessing mid-gap is 26% off. Any that it didn't find in the gap (2) count as at its edge. That missed our pass mark, since it lacked over a fifth of the levels. It gave no value for 1 more. The tests of the method as it's run here weren't blind: the calculation, and our rules for which values count, were refined after results on those cases had been seen, though nothing was fitted to them."}, "values": {"host_band_gap_eV": 2.29, "stable_charges": [1, -1], "further_charges_may_be_stable": true, "transition_levels": [{"charges": "+1/-1", "above_valence_band_eV": 1.29, "below_conduction_band_eV": 1.0}]}}, "DD-RSH-CAM": {"method": {"name": "DD-RSH-CAM supercell at one k-point, with the atoms relaxed from where r²SCAN left them after a search in PBEsol, and from the structures that were supplied afterwards, and corrected for its size, with r²SCAN's changes of energy in a larger supercell of 96 atoms", "program": "Our DFT code, after the semilocal runs in VASP 6.6.1, with our own scripts for the search, the relaxations and the size correction", "known_error": "As it's run here, against 9 measured levels of interstitials (all in Si or Ge), this method was 0.23 eV off on average, or 20% of the gap (54% at worst), and mostly too high, where guessing mid-gap is 26% off. Any that it didn't find in the gap (2) count as at its edge. That missed our pass mark, since it lacked over a fifth of the levels. It gave no value for 1 more. The tests of the method as it's run here weren't blind: the calculation, and our rules for which values count, were refined after results on those cases had been seen, though nothing was fitted to them."}, "values": {"host_band_gap_eV": 2.37, "stable_charges": [3, 1, -1], "further_charges_may_be_stable": true, "transition_levels": [{"charges": "+3/+1", "above_valence_band_eV": 0.03, "below_conduction_band_eV": 2.35}, {"charges": "+1/-1", "above_valence_band_eV": 1.37, "below_conduction_band_eV": 1.01}]}}}, "agreement": "The functionals r²SCAN, HSE06 and DD-RSH-CAM agree that this defect can turn positive (a donor level) or negative (an acceptor level), but not on its charges: in r²SCAN and HSE06 it is stable at a charge of +1 and −1; in DD-RSH-CAM at +3, +1 and −1. A level counts here however deep it is, and needn't dope the crystal. Further charges may be stable in each. The one level that can be compared is (+1/−1): r²SCAN, HSE06 and DD-RSH-CAM put it 55%, 56% and 58% of the way up their gaps, and differ by 3% of the gap. These results aren't independent: they share the structures that were supplied, the hybrids otherwise start from r²SCAN's structures and spins, or from each other's, and try no other charge, and r²SCAN takes HSE06's band edges.", "formation_energy_from_the_elements_in_mid_gap": {"about": "The guest comes from its element at 0 K, and any atom that it replaces returns to its own, so no compound limits their chemical potentials. The Fermi level is in the middle of HSE06's gap, and each method has its own lowest charge there. The elements have r²SCAN's structures and magnetic orders in each method, but for weak moments and moves worth under 0.05 eV, and any change that r²SCAN found in a larger supercell is added in each. Unless it's noted otherwise, the r²SCAN and rev-vdW-DF2 values are VASP's, shifted by our DFT code's difference from it on single points in r²SCAN. The HSE06 value comes from the same code and supercells as its levels, with no dispersion forces. The rev-vdW-DF2 value comes from single points in VASP on r²SCAN's structures and spins, at each charge within 0.5 eV of the lowest in r²SCAN. HSE06's and rev-vdW-DF2's formation energies haven't been checked against measurements.", "r²SCAN": {"program": "VASP, shifted towards our DFT code", "charge": 1, "energy_eV": 3.98}, "HSE06": {"program": "our DFT code", "charge": 1, "energy_eV": 3.95, "by_charge_with_fermi_level_at_valence_band_top_eV": {"+1": 2.81, "−1": 5.39}}, "rev-vdW-DF2": {"program": "VASP, shifted towards our DFT code", "charge": 1, "energy_eV": 3.81}, "agreement": {"on_the_sign": "they agree", "spread_eV": 0.17, "spread_as_percent_of_the_mean_size": 4}}, "explaining_quantities": {"about": "These are for the first supercell, and the charges that came out stable, except those whose energy is only an estimate. Each functional relaxes from the last one's structure, and stops once it's predicted to gain under 8 meV more (16 in r²SCAN, after its first step), so distances may be a few hundredths of an Å off its own minimum, or still the last one's. One k-point can split bonds that should be equal, by as much as 6% for a soft centre in a narrow gap, and so a splitting of that size doesn't show a real distortion. A guest's move off its site may be false too. Orbitals are Kohn–Sham ones at the supercell's one k-point, which misses the band edges, and count from that functional's own valence-band top with no correction for the cell's charge, so they aren't transition levels. The nearest atoms needn't all be bonded.", "host_band_edges_on_r²SCAN's_structure_with_the_mean_potentials_aligned": {"r²SCAN": {"valence_band_top_eV": 0.0, "conduction_band_bottom_eV": 1.89}, "HSE06": {"valence_band_top_eV": -0.26, "conduction_band_bottom_eV": 2.03}}, "host_static_permittivity_in_r²SCAN_principal_values": [10.9, 10.9, 10.9], "r²SCAN": {"moments_and_shares": "within VASP's atomic spheres", "by_charge": {"+1": {"nearest_atoms_Å": {"P": [2.33], "Al": [2.42], "Ga": [2.45, 2.5]}, "largest_move_of_a_host_atom_Å": 2.23, "the_cell's_moment_μB": 0, "highest_filled_orbital": {"eV": -0.22, "percent_on_the_guest": 6}, "lowest_empty_orbital": {"eV": 1.75, "percent_on_the_guest": 3}}, "-1": {"nearest_atoms_Å": {"Ga": [2.4, 2.43, 2.44], "Al": [2.48]}, "largest_move_of_a_host_atom_Å": 3.28, "the_cell's_moment_μB": 0, "highest_filled_orbital": {"eV": 0.73, "percent_on_the_guest": 5}, "lowest_empty_orbital": {"eV": 2.07, "percent_on_the_guest": 2}}}}, "HSE06": {"moments_and_shares": "Hirshfeld's and Voronoi's, in our DFT code", "by_charge": {"+1": {"nearest_atoms_Å": {"P": [2.33], "Al": [2.41], "Ga": [2.45, 2.51]}, "largest_move_of_a_host_atom_Å": 2.23, "the_cell's_moment_μB": 0, "highest_filled_orbital": {"eV": -0.24, "percent_on_the_guest": 7}, "lowest_empty_orbital": {"eV": 2.16, "percent_on_the_guest": 3}}, "-1": {"nearest_atoms_Å": {"Ga": [2.41, 2.43, 2.44], "Al": [2.47]}, "largest_move_of_a_host_atom_Å": 3.26, "the_cell's_moment_μB": 0, "highest_filled_orbital": {"eV": 0.72, "percent_on_the_guest": 4}, "lowest_empty_orbital": {"eV": 2.49, "percent_on_the_guest": 1}}}}, "DD-RSH-CAM": {"moments_and_shares": "Hirshfeld's and Voronoi's, in our DFT code", "by_charge": {"+3": {"nearest_atoms_Å": {"P": [2.38], "Ga": [2.48, 2.61, 2.63], "Al": [2.57]}, "largest_move_of_a_host_atom_Å": 2.45, "the_cell's_moment_μB": 0, "highest_filled_orbital": {"eV": -0.7, "percent_on_the_guest": 2}, "lowest_empty_orbital": {"eV": 1.21, "percent_on_the_guest": 5}}, "+1": {"nearest_atoms_Å": {"P": [2.32], "Al": [2.41], "Ga": [2.46, 2.51]}, "largest_move_of_a_host_atom_Å": 2.23, "the_cell's_moment_μB": 0, "highest_filled_orbital": {"eV": -0.2, "percent_on_the_guest": 7}, "lowest_empty_orbital": {"eV": 2.27, "percent_on_the_guest": 3}}, "-1": {"nearest_atoms_Å": {"Ga": [2.41, 2.43, 2.44], "Al": [2.47]}, "largest_move_of_a_host_atom_Å": 3.25, "the_cell's_moment_μB": 0, "highest_filled_orbital": {"eV": 0.72, "percent_on_the_guest": 4}, "lowest_empty_orbital": {"eV": 2.61, "percent_on_the_guest": 1}}}}}, "structure": {"host": {"relaxed_in": "r²SCAN", "relaxed_by": "our DFT code", "cell": {"a": 5.459}, "sites": [["Ga", "3c", 0, 0.5, 0.5], ["Al", "1a", 0, 0, 0], ["P", "4e", 0.25, 0.25, 0.25]], "starting_structure": "an ordered model of a disordered alloy, made by putting other elements into a structure from the Materials Project or the Crystallography Open Database and relaxing it with the learned potential PET-OMat"}, "defect_in_r²SCAN": {"supercell_vectors_Å": [[-5.459, -5.459, 5.459], [-5.459, 5.459, 5.459], [-5.459, 0.0, -10.919]], "the_16_nearest_atoms_from_the_guest_by_charge_Å": {"+1": [["P", 0.93, 0.4, -2.1], ["Al", 1.52, -1.26, 1.4], ["Ga", -1.47, -1.32, -1.45], ["Ga", -1.31, 1.7, 1.27], ["Ga", 1.32, 2.51, -1.51], ["P", 0.03, -2.5, 2.72], ["P", -2.65, 0.28, 2.63], ["P", 2.81, -2.57, -0.05], ["P", -2.83, -2.56, -0.01], ["P", 0.01, -2.57, -2.81], ["P", -2.67, 0.22, -2.79], ["P", 2.81, 0.21, 2.68], ["P", 0.13, 2.95, 2.66], ["P", -2.7, 2.95, -0.15], ["P", 2.94, -0.04, -2.85], ["P", 2.86, 3.16, 0.01]], "-1": [["Ga", -1.4, 1.39, 1.38], ["Ga", 1.39, 1.38, -1.44], ["Ga", -1.35, -1.43, -1.45], ["Al", 1.49, -1.43, 1.36], ["P", 2.13, -2.4, -0.77], ["P", -2.72, -0.11, 2.63], ["P", 0.03, -2.77, 2.63], ["P", -0.02, 2.71, 2.73], ["P", 2.73, 2.72, -0.05], ["P", -2.73, 2.73, 0.03], ["P", -0.03, 2.7, -2.77], ["P", 2.7, 0.05, 2.77], ["P", -2.73, -0.04, -2.75], ["P", -2.76, -2.75, -0.12], ["P", 2.72, 0.11, -2.91], ["P", -0.1, -2.83, -2.89]]}}}, "notes": {"on all the methods": ["Charges from +5 to −3 were calculated, in a supercell of 48 atoms whose images lie 9.5 Å apart. There, at one mean-value k-point, away from Γ, VASP relaxed 237 defect structures with PBEsol, and then, with r²SCAN, the best at each charge that the defect held. A relaxation stops, often at its first step in the second functional, once it is predicted to gain under 4 meV more in the first or 8 meV in the second (16 after its first step), and that gain is counted. One that runs out of steps may have up to 50 meV left. The size correction (after Kumagai and Oba) uses a static permittivity of 10.9. Of the structures in PBEsol, 144 began from random places, at charges of +4, +3, +2, +1, 0 and −1, and 15 of these came to no usable end. An earlier best structure at each such charge was also relaxed further in PBEsol, towards a tolerance of 0.2 meV. Where PBEsol left other forms near the best there, the lowest few were relaxed in r²SCAN too. Last, ten in PBEsol began from the best structure of a nearby charge. That stage, with its finds carried to nearby charges, lowered the first supercell's own state by 0.22 eV at +3, 0.10 eV at +2, 0.18 eV at +1, 0.07 eV at 0 and 0.08 eV at −1. Since the first supercell's size can decide between close structures, four more of them, at charges of +1, 0 and −1, were relaxed in r²SCAN in a larger one too. For the charge 0 such a structure lies 0.15 eV (7% of HSE06's gap) below the earlier choice there, and 0.09 eV above it in the first supercell. It takes that one's place in both cells. For the charge −1 such a structure lies 0.18 eV (8% of HSE06's gap) below the earlier choice there, and 0.08 eV above it in the first supercell. It takes that one's place in both cells. Unless it was supplied later, a structure that was replaced didn't go on to the hybrids, in which it could be the lower. After all that, two more structures were supplied, since other runs of ours suggested a lower state or a further stable charge. At 0 and −1 there were two that we had reached by relaxations, at this charge or others, from a starting structure with the guest in a host atom's place and that atom beside it. Each was relaxed in r²SCAN in the first supercell and, if it was sound there, in the larger one, which decides. That lowered r²SCAN's own state by 0.15 eV at 0 and 0.16 eV at −1. Each form that we had reached so was also tried in PBEsol at any nearby charge where it seemed promising, and only the best were supplied.", "But for what was supplied, only its likeliest places and some random ones were calculated, so a lower one may have been missed.", "A guest that takes a host atom's site, and leaves that atom between the others, can count as this defect too, but the search often misses such forms. The values aren't compared with those of the two as separate defects, which may cost less.", "Only the nearest neighbours are listed, so longer bonds may be left out.", "Every value leaves out spin–orbit coupling, which in r²SCAN narrows the host's gap by 0.02 eV (1%).", "The host was relaxed with its symmetry kept. On a coarser k-mesh that both codes took, VASP's gap with the supercell's PAW files differs from our DFT code's in HSE06 by +0.000 eV (+0.0%), and in DD-RSH-CAM by +0.007 eV (+0.3%).", "DD-RSH-CAM's share of exact exchange comes from the electronic permittivity in r²SCAN, and wasn't made self-consistent. Fitted to the screening in the random-phase approximation on r²SCAN's bands, its inverse range is 1.25 Å⁻¹.", "The search can still miss a lower structure. In 91 settled defects of a random sample, twelve further random starting structures at each charge that they held lowered the least energy at some Fermi level by over 0.1 eV in 11, in r²SCAN's first supercell. The median of those falls was 0.4 eV (17% of the gap), and the largest 1.9 eV. Counting unstable charges too, 27 of 424 states fell by over 0.1 eV. This record's search had one more round than was tested there, and how often that still misses a structure wasn't measured.", "At a charge of +3, +2, +1, 0 and −1, the search's last stage replaced its earlier state, for a gain of under 0.5 eV. That earlier state could still be the lower in a larger supercell or a hybrid.", "To scale any error here, 0.1 eV is 4.4% of this crystal's gap in HSE06. The tests and other runs of ours that the methods' notes cite mostly used earlier builds of the programs."], "on r²SCAN": ["Aligned by the mean electrostatic potential, HSE06's valence-band top lies 0.26 eV below r²SCAN's, and its conduction-band bottom 0.14 eV above r²SCAN's, whose gap is 1.89 eV with the supercell's settings. Unless it is said below, a deep level stays put while those edges move, so its depth changes by that edge's shift.", "With r²SCAN, VASP also relaxed the states that are stable or nearly so in a larger supercell, of 96 atoms whose images lie 13.4 Å apart, and corrected them likewise. That changed their energies by +0.16 eV at +3, −0.12 eV at +2, +0.02 eV at +1, +0.21 eV at 0 and +0.25 eV at −1. The results include those changes, while the structures and the relaxation that follows a capture are the first cell's. Any other charge takes the change of the nearest one that was repeated, or of that one's earlier structure where the larger cell chose another. Counting from the valence-band top, and with the structures that the larger cell chose, the first cell alone gave (+1/0) at 1.09 eV; (0/−1) at 1.22 eV. A still larger cell might move (+1/−1) by up to as much again, either way.", "The level (+1/−1) takes more than one electron at once, but there the charge 0 lies 0.01 eV higher, so near that a negative U isn't shown.", "At a charge of −1, it has 3 Ga at 2.40 to 2.44 Å and 1 Al at 2.48 Å, and one P atom has moved 3.3 Å away from it, and two P have formed a bond of 2.16 Å. At a charge of +1, it has 1 P at 2.33 Å, 1 Al at 2.42 Å and 2 Ga at 2.45 to 2.50 Å, and one P atom has moved 2.2 Å away from it, and two P have formed a bond of 2.19 Å.", "At a charge of +3 it or the atoms near it can rearrange, but the best such structure that was found misses being stable by 0.24 eV where it comes nearest: it has 1 P at 2.40 Å, 3 Ga at 2.48 to 2.62 Å and 1 Al at 2.56 Å, and one P atom has moved 2.4 Å away from it, and two P have formed a bond of 2.29 Å.", "At a charge of −1 the defect can capture a hole from the valence-band top, which frees 1.25 eV. The atoms then move, by 1.5 amu^½ Å in mass-weighted distance, and give 0.18 eV to phonons, so the emission peaks at 1.07 eV. Of that relaxation, 0.03 eV is the correction for the cell's size, mostly for the ions' polarisation beyond it. The motion and its forces are only those within the cell. By the forces that set off that motion, the phonons' mean energy is 37 meV, and so the Huang–Rhys factor is 4.9. That makes the band 0.19 eV wide at half its height in the cold, and 0.25 eV at 300 K. The two states' parabolas cross 1.6 eV up, which is the classical barrier to capture without light. Any error in HSE06's gap passes into these energies. This capture is at the level (0/−1), 1.25 eV above the valence-band top and 1.03 eV below the conduction-band bottom. That isn't among the levels above, since the state at a charge of 0 misses being stable by 0.01 eV where it comes nearest. In that state, with one unpaired electron and 66% of the atoms' spin on two P, it has 3 Ga at 2.41 to 2.45 Å and 1 Al at 2.43 Å, and one P atom has moved 3.3 Å away from it, and two P have formed a bond of 2.09 Å. Stiff modes rule the phonons' mean energy, so the Huang–Rhys factor is a lower bound. In our tests of an earlier version of this method in GaN, emission peaks were 0.15 to 0.9 eV too low, or 4 to 26% of its gap.", "The size correction reaches 4.6 eV in the first supercell, so the energy at a charge of +5, +4 and +3 is less sure.", "The chemical potentials rest on energies at 0 K in r²SCAN, by our DFT code, of the elements, the host and any competing phases, each relaxed within its symmetry and searched for lower magnetic states in small cells. Those phases were picked from lists of known and predicted crystals by earlier calculations and learned potentials' estimates, so one may have been missed. Unmeasured cells that seem to be only the host with a little of the guest weren't counted.", "At a charge of +1 and −1 it has in effect taken one P's site in the first supercell, so the atom without a site is the host's."], "on HSE06": ["Our DFT code then relaxed the perfect cell and nine of the defect's structures in HSE06, on the same lattice. The perfect cell's atoms hardly moved. The valence-band top and the gap of 2.29 eV are HSE06's by our DFT code for the crystal's own cell, whose atoms were relaxed likewise, but on a k-mesh and with its symmetry kept. That hardly changed the gap.", "At each structure's end our DFT code searched for a lower electronic state, with the net spin free. The atoms were held in that search, so it can miss a state that is lower only once they have moved. For the states that count it found none more than 0.03 eV lower.", "Last, this hybrid relaxed the defect straight from each supplied structure. At 0 and −1 that gave the state that counts, whose gain on relaxing is from there.", "With r²SCAN, VASP also relaxed the states that are stable or nearly so in a larger supercell, of 96 atoms whose images lie 13.4 Å apart, and corrected them likewise. That changed their energies by +0.16 eV at +3, −0.12 eV at +2, +0.02 eV at +1, +0.21 eV at 0 and +0.25 eV at −1. HSE06 wasn't run in that cell, and its energies at those charges are given the same changes. A still larger cell might move a level by up to as much again, either way. Any other charge takes the change of the nearest one that was repeated, or of that one's earlier structure where the larger cell chose another.", "As the Fermi level rises through the gap, the defect's charge goes from +1 to −1. (+1/−1) lies 1.29 eV above the valence-band top and 1.00 eV below the conduction-band bottom. It takes more than one electron at once, but there the charge 0 lies 0.08 eV higher, so near that a negative U isn't shown.", "Counting from the valence-band top, the study from r²SCAN's energies, in the same gap, has (+1/−1) at 1.27 eV.", "At a charge of −1, it has 3 Ga at 2.41 to 2.44 Å and 1 Al at 2.47 Å, and one P atom has moved 3.3 Å away from it, and two P have formed a bond of 2.17 Å. At a charge of +1, it has 1 P at 2.33 Å, 1 Al at 2.41 Å and 2 Ga at 2.45 to 2.51 Å, and one P atom has moved 2.2 Å away from it, and two P have formed a bond of 2.18 Å.", "At a charge of +3 it can rearrange, but the best such structure that was found misses being stable by 0.20 eV where it comes nearest: it has 1 P at 2.38 Å, 3 Ga at 2.48 to 2.63 Å and 1 Al at 2.57 Å, and one P atom has moved 2.4 Å away from it, and two P have formed a bond of 2.28 Å.", "The defect's own relaxation in HSE06 gained 0.01 eV at +5, 0.01 eV at +4, 0.02 eV at +3, 0.01 eV at +2, 0.01 eV at +1, 0.01 eV at 0 and 0.01 eV at −1.", "The following capture's numbers are only for information, and aren't settled, since one of its two states isn't counted as stable. At a charge of −1 the defect can capture a hole from the valence-band top, which frees 1.21 eV. The atoms then move, by 1.5 amu^½ Å in mass-weighted distance, and give 0.19 eV to phonons, so the emission peaks at 1.02 eV. Of that relaxation, 0.03 eV is the correction for the cell's size, mostly for the ions' polarisation beyond it. The motion and its forces are only those within the cell. By the forces that set off that motion, the phonons' mean energy is 38 meV, and so the Huang–Rhys factor is 5.1. That makes the band 0.20 eV wide at half its height in the cold, and 0.25 eV at 300 K. The two states' parabolas cross 1.3 eV up, which is the classical barrier to capture without light. Any error in HSE06's gap passes into these energies. This capture is at the level (0/−1), 1.21 eV above the valence-band top and 1.08 eV below the conduction-band bottom. That isn't among the levels above, since the state at a charge of 0 misses being stable by 0.08 eV where it comes nearest. In that state, with one unpaired electron and 56% of the atoms' spin on two P, it has 3 Ga at 2.41 to 2.45 Å and 1 Al at 2.43 Å, and one P atom has moved 3.3 Å away from it, and two P have formed a bond of 2.09 Å.", "At a charge of +1 and −1 it has in effect taken one P's site in the first supercell, so the atom without a site is the host's."], "on DD-RSH-CAM": ["Our DFT code then relaxed the perfect cell and nine of the defect's structures in DD-RSH-CAM, on the same lattice. The perfect cell's atoms moved by up to 0.01 Å, which gained 0.01 eV, and the defect's structures were given the same moves beforehand. The valence-band top and the gap of 2.38 eV are DD-RSH-CAM's by our DFT code for the crystal's own cell, whose atoms were relaxed likewise, but on a k-mesh and with its symmetry kept. That widened the gap by 0.01 eV. DD-RSH-CAM's share of exact exchange falls from 100% at short range to 11% at long range, which is the inverse of the crystal's electronic permittivity, and is half way between at 0.4 Å.", "At each structure's end our DFT code searched for a lower electronic state, with the net spin free. The atoms were held in that search, so it can miss a state that is lower only once they have moved. For the states that count it found none more than 0.03 eV lower.", "Last, this hybrid relaxed the defect straight from each supplied structure. At 0 and −1 that gave the state that counts, whose gain on relaxing is from there.", "With r²SCAN, VASP also relaxed the states that are stable or nearly so in a larger supercell, of 96 atoms whose images lie 13.4 Å apart, and corrected them likewise. That changed their energies by +0.16 eV at +3, −0.12 eV at +2, +0.02 eV at +1, +0.21 eV at 0 and +0.25 eV at −1. DD-RSH-CAM wasn't run in that cell, and its energies at those charges are given the same changes. A still larger cell might move a level by up to as much again, either way. Any other charge takes the change of the nearest one that was repeated, or of that one's earlier structure where the larger cell chose another.", "As the Fermi level rises through the gap, the defect's charge goes from +3 to +1, then −1. (+3/+1) lies 0.03 eV above the valence-band top and 2.35 eV below the conduction-band bottom. It takes more than one electron at once, but there the charge +2 lies 0.09 eV higher, so near that a negative U isn't shown. (+1/−1) lies 1.37 eV above the valence-band top and 1.01 eV below the conduction-band bottom. It takes more than one electron at once (negative U), and there the charge 0 lies 0.10 eV higher.", "Counting from the valence-band top, the study from r²SCAN's energies, in HSE06's gap of 2.3 eV, has (+1/−1) at 1.27 eV. That puts (+1/−1) 1.02 eV below HSE06's conduction-band bottom.", "At a charge of −1, it has 3 Ga at 2.41 to 2.44 Å and 1 Al at 2.47 Å, and one P atom has moved 3.2 Å away from it, and two P have formed a bond of 2.17 Å. At a charge of +1, it has 1 P at 2.32 Å, 1 Al at 2.41 Å and 2 Ga at 2.46 to 2.51 Å, and one P atom has moved 2.2 Å away from it, and two P have formed a bond of 2.18 Å. At a charge of +3, it has 1 P at 2.38 Å, 3 Ga at 2.48 to 2.63 Å and 1 Al at 2.57 Å, and one P atom has moved 2.4 Å away from it, and two P have formed a bond of 2.28 Å.", "At a charge of +5 it can rearrange, but the best such structure that was found misses being stable by 0.48 eV where it comes nearest: it has 4 P at 2.31 to 2.37 Å, and one Al atom has moved 2.9 Å away from it.", "The defect's own relaxation in DD-RSH-CAM gained 0.01 eV at +5, 0.01 eV at +4, 0.02 eV at +3, 0.01 eV at +2, 0.02 eV at +1, 0.01 eV at 0 and 0.01 eV at −1.", "The following capture's numbers are only for information, and aren't settled, since one of its two states isn't counted as stable. At a charge of −1 the defect can capture a hole from the valence-band top, which frees 1.27 eV. The atoms then move, by 1.5 amu^½ Å in mass-weighted distance, and give 0.18 eV to phonons, so the emission peaks at 1.08 eV. Of that relaxation, 0.03 eV is the correction for the cell's size, mostly for the ions' polarisation beyond it. The motion and its forces are only those within the cell. By the forces that set off that motion, the phonons' mean energy is 37 meV, and so the Huang–Rhys factor is 4.8. That makes the band 0.19 eV wide at half its height in the cold, and 0.25 eV at 300 K. The two states' parabolas cross 1.6 eV up, which is the classical barrier to capture without light. Any error in DD-RSH-CAM's gap passes into these energies. This capture is at the level (0/−1), 1.27 eV above the valence-band top and 1.11 eV below the conduction-band bottom. That isn't among the levels above, since the state at a charge of 0 misses being stable by 0.10 eV where it comes nearest. In that state, with one unpaired electron and 56% of the atoms' spin on two P, it has 3 Ga at 2.42 to 2.45 Å and 1 Al at 2.43 Å, and one P atom has moved 3.2 Å away from it, and two P have formed a bond of 2.09 Å.", "That near the valence-band top, and at so high a charge, (+3/+1) may not lie in the gap at all, given the error of the correction for the cell's size.", "At a charge of +3, +1 and −1 it has in effect taken one P's site in the first supercell, so the atom without a site is the host's."]}, "run_times": ["HSE06 single point, with a search for lower states, in our DFT code (48 atoms): 96 s on 8 vCPUs (AMD EPYC).", "HSE06 relaxation, with a search for lower states, in our DFT code, 8 runs (48 to 49 atoms): 35 to 674 s each on 8 vCPUs (AMD EPYC, Intel Xeon).", "HSE06 band edges of the host in our DFT code (8 atoms): 6 s on 16 vCPUs (AMD EPYC).", "HSE06 relaxation of the host's own cell in our DFT code (8 atoms): 9 s on 8 vCPUs (AMD EPYC).", "HSE06 band edges of the host in our DFT code (8 atoms): 7 s on 8 vCPUs (AMD EPYC).", "DD-RSH-CAM single point, with a search for lower states, in our DFT code (48 atoms): 88 s on 8 vCPUs (AMD EPYC).", "DD-RSH-CAM relaxation, with a search for lower states, in our DFT code, 8 runs (48 to 49 atoms): 55 to 966 s each on 8 vCPUs (AMD EPYC, Intel Xeon).", "DD-RSH-CAM band edges of the host in our DFT code (8 atoms): 7 s on 16 vCPUs (AMD EPYC).", "DD-RSH-CAM relaxation of the host's own cell in our DFT code (8 atoms): 35 s on 8 vCPUs (Intel Xeon).", "DD-RSH-CAM band edges of the host in our DFT code (8 atoms): 15 s on 8 vCPUs (AMD EPYC).", "HSE06 relaxation, with a search for lower states, in our DFT code, 2 runs (49 atoms): 13 to 17 s each on one H100.", "HSE06 single point, with a search for lower states, in our DFT code (49 atoms): 13 s on one H100.", "DD-RSH-CAM relaxation, with a search for lower states, in our DFT code, 2 runs (49 atoms): 19 to 21 s each on one H100.", "DD-RSH-CAM single point, with a search for lower states, in our DFT code (49 atoms): 17 s on one H100.", "HSE06 single point of a reference in our DFT code (2 atoms): 28 s on 8 vCPUs (AMD EPYC).", "r²SCAN single point, with a search for lower states, in our DFT code, 3 runs (48 to 49 atoms): 28 to 48 s each on 8 vCPUs (AMD EPYC, AMD EPYC 9755).", "r²SCAN single point of a reference in our DFT code (2 atoms): 5 s on 8 vCPUs (AMD EPYC).", "G₀W₀ of the host in our DFT code (8 atoms): 12 s on 16 vCPUs (Intel Xeon).", "G₀W₀ of a doped supercell in our DFT code, 2 runs (49 atoms): 63 to 147 s each on 16 vCPUs (AMD EPYC 9755, Intel Xeon)."]}